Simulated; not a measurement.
{"formula": "Pr2Co14Al3", "space_group": "R-3m", "property": "electric field gradients and quadrupole couplings", "method": {"name": "r²SCAN", "program": "our DFT code", "known_error": "In our tests on 74 crystals, none a known magnet or with a U, 83 quadrupole couplings lay typically 10% from the measured ones, but small ones can be far off, and in four salts with nearly degenerate d orbitals Fe's Mössbauer splittings were mostly 1.6 to 3 times too large."}, "notes": ["The gradients are for atoms at rest. Vzz is the tensor's principal value of largest size. A coupling is the size of eQVzz/h, for the isotope's tabulated quadrupole moment Q (Stone, IAEA, INDC(NDS)-0833, 2021). A site's number counts its element's sites in the structure's order.", "The gradients are those of the magnetic state, whose order, uneven filling of the orbitals or slight distortion can give a site a gradient or an asymmetry that the structure's symmetry forbids. Where it makes a site's atoms differ, the largest is given. An NQR line leaves out the hyperfine field of that order, which would split it.", "In our tests on five metals of lanthanides with 4f in the core, each relaxed in both codes, our DFT code's and VASP's gradients at atoms other than the lanthanide and Pt differed by up to a quarter, and small ones and their asymmetries by more.", "Any hyperfine field from the 4f moments of Pr is left out.", "The remaining notes are on the crystal's structure and ground state.", "Pr is calculated as trivalent, with its 4f electrons held in the core, so their moment and levels are left out. Its PAW file is pslibrary's, regenerated with an added f projector that was set by agreement with VASP.", "r²SCAN puts the magnetic metals Cr, Fe and Co too low in energy beside many of their compounds, so one that has been made can seem unstable, most of all where that element is among its competing phases.", "r²SCAN can give a metal moments that are too large, or that the real one lacks, and can choose the wrong order."], "caution": "Some of these results are doubtful; see the notes after them.", "structure": {"cell": {"a": 8.445, "c": 12.486}, "sites": [["Pr", "6c", 0, 0, 0.3395], ["Co", "6c", 0, 0, 0.0892], ["Co", "18f", 0.2878, 0, 0], ["Co", "18h", 0.164, 0.836, 0.4971], ["Al", "9d", 0.5, 0, 0.5]], "relaxed_in": "r²SCAN", "starting_structure": "a calculated one from the Materials Project"}, "values": {"sites": {"Pr": {"Vzz_1e21_V_per_m2": null}, "Co1": {"Vzz_1e21_V_per_m2": 2.56, "asymmetry": 0.0, "isotope": "59Co", "quadrupole_coupling_size_MHz": 26.0, "highest_NQR_line_MHz": 5.58}, "Co2": {"Vzz_1e21_V_per_m2": 3.83, "asymmetry": 0.72, "isotope": "59Co", "quadrupole_coupling_size_MHz": 38.9, "highest_NQR_line_MHz": 7.87}, "Co3": {"Vzz_1e21_V_per_m2": -4.26, "asymmetry": 0.67, "isotope": "59Co", "quadrupole_coupling_size_MHz": 43.2, "highest_NQR_line_MHz": 8.83}, "Al": {"Vzz_1e21_V_per_m2": 2.19, "asymmetry": 0.44, "Vzz_axis": "at 85° to its shortest bond (to Co)", "isotope": "27Al", "quadrupole_coupling_size_MHz": 7.77, "highest_NQR_line_MHz": 2.25}}}, "ground_state": {"method": "r²SCAN", "program": "our DFT code", "energy_above_hull_meV_per_atom": 123, "magnetic_order_without_4f_moments": "ferromagnetic"}, "notes_on_the_results": {"notes": ["In 10²¹ V/m², Vzz comes out as +5.2 (asymmetry 0.00) at Pr. That isn't given as a value, since the 4f electrons are frozen as a round shell, which leaves out their own gradient.", "By Löwdin's projections, Al's p orbital along the axis of Vzz holds 0.88 electrons, and the two across it 0.96 each on average. These counts move charge from anions to cations, so they compare only between sites with like neighbours, and to about 0.03 electron. In our tests an imbalance of under 0.2 electron followed the gradient poorly.", "At Co1, Co2 and Co3, a coarser mesh of k-points may change the gradient by up to a quarter, or by 0.04 × 10²¹ V/m² where it is small."]}, "run_times": {"this_property": ["Our DFT code, r²SCAN single point with electric field gradients, 2 runs (19 atoms, spin-polarised): 59 s (400 k-points) and 1.9 min (864 k-points) on 16 vCPUs (AMD EPYC).", "Our DFT code, r²SCAN single point (19 atoms, 400 k-points, spin-polarised): 49 s on 16 vCPUs (AMD EPYC).", "Together these used 59 vCPU-minutes."]}}